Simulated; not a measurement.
{"formula": "Ca(NH2)2", "space_group": "P2_1/c", "property": "electric field gradients and quadrupole couplings", "method": {"name": "r²SCAN", "program": "dft", "known_error": "In our tests on 74 crystals, 83 quadrupole couplings of various elements lay typically 10% from the measured ones, and within 25% four times in five, though small ones can be far off."}, "notes": ["The gradients are for atoms at rest. Vzz is the tensor's principal value of largest size. A coupling is the size of eQVzz/h, for the isotope's tabulated quadrupole moment Q (Stone, IAEA, INDC(NDS)-0833, 2021). A site's number counts its element's sites in the structure's order.", "Our tests had no ²H, and no ¹⁴N in a molecule. Where water or a CH₃, NH₃ or NH₄ group turns, a measured coupling is an average, and can be far smaller.", "The remaining notes are on the crystal's structure and ground state.", "The gap in r²SCAN is typically 20 to 30% too narrow, by our tests."], "caution": "Some of these results are doubtful; see the notes after them.", "structure": {"cell": {"a": 6.344, "b": 7.196, "c": 6.263, "beta": 110.01}, "sites": [["Ca", "4e", 0.2501, 0.122, 0.0024], ["N", "4e", 0.0045, 0.643, 0.2778], ["N", "4e", 0.4729, 0.1144, 0.7512], ["H", "4e", 0.0396, 0.5922, 0.1415], ["H", "4e", 0.1266, 0.7407, 0.3429], ["H", "4e", 0.3909, 0.6838, 0.7603], ["H", "4e", 0.4279, 0.0275, 0.6139]], "relaxed_in": "r²SCAN", "starting_structure": "a calculated one from the Materials Project"}, "values": {"sites": {"Ca": {"Vzz_1e21_V_per_m2": -1.6, "asymmetry": 0.08, "isotope": "43Ca", "quadrupole_coupling_size_MHz": 1.58, "highest_NQR_line_MHz": 0.339}, "N1": {"Vzz_1e21_V_per_m2": -7.64, "asymmetry": 0.81, "Vzz_axis": "at 90° to the line to its nearest atom, an H", "isotope": "14N", "quadrupole_coupling_size_MHz": 3.77, "highest_NQR_line_MHz": 3.6}, "N2": {"Vzz_1e21_V_per_m2": -7.45, "asymmetry": 0.84, "Vzz_axis": "at 90° to the line to its nearest atom, an H", "isotope": "14N", "quadrupole_coupling_size_MHz": 3.68, "highest_NQR_line_MHz": 3.53}, "H1": {"Vzz_1e21_V_per_m2": 3.82, "asymmetry": 0.09, "isotope": "2H", "quadrupole_coupling_size_MHz": 0.264, "highest_NQR_line_MHz": 0.204}, "H2": {"Vzz_1e21_V_per_m2": 3.78, "asymmetry": 0.12, "isotope": "2H", "quadrupole_coupling_size_MHz": 0.262, "highest_NQR_line_MHz": 0.204}, "H3": {"Vzz_1e21_V_per_m2": 3.78, "asymmetry": 0.08, "isotope": "2H", "quadrupole_coupling_size_MHz": 0.261, "highest_NQR_line_MHz": 0.201}, "H4": {"Vzz_1e21_V_per_m2": 3.77, "asymmetry": 0.11, "isotope": "2H", "quadrupole_coupling_size_MHz": 0.26, "highest_NQR_line_MHz": 0.202}}}, "ground_state": {"method": "r²SCAN", "program": "dft", "energy_above_hull_meV_per_atom": 0, "magnetic_order": "none"}, "notes_on_the_results": {"notes": ["By Löwdin's projections, N1's p orbital along the axis of Vzz holds 1.74 electrons, and the two across it 1.36 each on average; N2's p orbital along the axis of Vzz holds 1.74 electrons, and the two across it 1.36 each on average. These counts move charge from anions to cations, so they compare only between sites with like neighbours, and to about 0.03 electron. In our tests such counts followed large changes of a gradient, but not always those of about 10%.", "Where the asymmetry is near 1, Vzz's sign and axis say little."]}, "run_times": {"this_property": ["r²SCAN single point with electric field gradients (28 atoms, 144 k-points): 5 s on 16 vCPUs (AMD EPYC).", "r²SCAN single point (28 atoms, 144 k-points): 13 s on 16 vCPUs (AMD EPYC).", "Together these used 4.8 vCPU-minutes."]}}